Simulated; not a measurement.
{"formula": "CsGa2P5O16", "space_group": "Pc", "property": "elastic stiffness", "method": {"name": "r²SCAN, from the stresses under strains of about 1% with the atoms relaxed, at 0 K", "program": "dft", "known_error": "In our tests of r²SCAN on semiconductors and insulators without moments, the bulk modulus was typically 6% from the measured one (167 crystals), and the shear modulus 4%, mostly too high (57)."}, "notes": ["The constants are the independent ones, in Voigt's notation, with x along a and y in the plane of a and b.", "The first three moduli are a polycrystal's, as Hill's means of Reuss's and Voigt's bounds, and they give the sound speeds and the Debye temperature. The hydrostatic bulk modulus is a single crystal's, in the limit of zero pressure. The minimum conductivity is Cahill's estimate of what vibrations alone would carry in the same solid fully disordered, at high temperature, and isn't the crystal's.", "An elastically stable crystal can still have unstable vibrations.", "The remaining notes are on the crystal's structure and ground state.", "The gap in r²SCAN is typically 20 to 30% too narrow, by our tests."], "structure": {"cell": {"a": 7.474, "b": 9.256, "c": 10.237, "beta": 112.39}, "sites": [["Cs", "2a", 0.0004, 0.1969, 0.0023], ["Ga", "2a", 0.0671, 0.3693, 0.6092], ["Ga", "2a", 0.6244, 0.1385, 0.2156], ["P", "2a", 0.3825, 0.1397, 0.6189], ["P", "2a", 0.4289, 0.2966, 0.875], ["P", "2a", 0.4807, 0.4551, 0.2356], ["P", "2a", 0.7175, 0.1271, 0.5475], ["P", "2a", 0.8783, 0.4152, 0.2754], ["O", "2a", 0.1825, 0.1997, 0.5532], ["O", "2a", 0.2121, 0.2985, 0.8097], ["O", "2a", 0.3086, 0.4813, 0.6211], ["O", "2a", 0.39, 0.0207, 0.1457], ["O", "2a", 0.4788, 0.2967, 0.2643], ["O", "2a", 0.4997, 0.1813, 0.5261], ["O", "2a", 0.5051, 0.2175, 0.7663], ["O", "2a", 0.5127, 0.4567, 0.8789], ["O", "2a", 0.5252, 0.2309, 0.0158], ["O", "2a", 0.6677, 0.4937, 0.2055], ["O", "2a", 0.7014, 0.0652, 0.4065], ["O", "2a", 0.7675, 0.0117, 0.6615], ["O", "2a", 0.8429, 0.2591, 0.5956], ["O", "2a", 0.848, 0.2539, 0.256], ["O", "2a", 0.9558, 0.461, 0.4285], ["O", "2a", 0.9913, 0.4677, 0.1909]], "relaxed_in": "r²SCAN", "starting_structure": "a measured one from the Crystallography Open Database"}, "values": {"bulk_modulus_GPa": 61.4, "shear_modulus_GPa": 39.1, "young_modulus_GPa": 96.9, "poisson_ratio": 0.24, "elastically_stable": true, "elastic_constants_GPa": {"C11": 108, "C12": 35.0, "C13": 34.9, "C22": 129, "C23": 33.7, "C33": 120, "C44": 36.2, "C55": 37.5, "C66": 40.1, "C15": -3.2, "C25": -11.4, "C35": -14.8, "C46": -3.0}, "density_g_per_cm3": 3.47, "hydrostatic_bulk_modulus_GPa": 60.1, "bulk_modulus_bounds_GPa": [60.1, 62.8], "shear_modulus_bounds_GPa": [38.6, 39.7], "universal_anisotropy_index": 0.19, "bulk_over_shear_modulus": 1.57, "young_moduli_along_x_y_z_GPa": [92.3, 112, 101], "linear_compressibilities_along_x_y_z_per_TPa": [5.92, 5.02, 5.71], "longitudinal_sound_speed_km_per_s": 5.73, "transverse_sound_speed_km_per_s": 3.36, "mean_sound_speed_km_per_s": 3.73, "debye_temperature_K": 464, "minimum_lattice_thermal_conductivity_W_per_m_K": 1.2}, "ground_state": {"method": "r²SCAN", "program": "dft", "energy_above_hull_meV_per_atom": 0, "magnetic_order": "none"}, "run_times": {"this_property": ["r²SCAN relaxation in a fixed cell for the elastic constants, 9 runs (48 atoms, 36 k-points): from 71 s (6 steps) to 3.6 min (7 steps) on 16 vCPUs (Intel Xeon), summing to 19 min."]}}